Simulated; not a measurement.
{"formula": "CsCuTe", "space_group": "C2/m", "property": "electric field gradients and quadrupole couplings", "method": {"name": "r²SCAN+rVV10", "program": "dft", "known_error": "In our tests on 74 crystals, 83 quadrupole couplings of various elements lay typically 10% from the measured ones, and within 25% four times in five, though small ones can be far off."}, "notes": ["The gradients are for atoms at rest. Vzz is the tensor's principal value of largest size. A coupling is the size of eQVzz/h, for the isotope's tabulated quadrupole moment Q (Stone, IAEA, INDC(NDS)-0833, 2021).", "Spin–orbit coupling is left out, which can move the gradients at and beside Te. In our tests it moved some heavy elements' by next to nothing, and Bi's in Bi₂Se₃ by over half.", "The remaining notes are on the crystal's structure and ground state.", "r²SCAN+rVV10 puts Cu's and Ag's filled d levels too high, so such a compound's gap is typically 0.6 to 1.1 eV too narrow, and can close."], "caution": "The crystal's structure or ground state is in some doubt; see the notes after the results.", "structure": {"cell": {"a": 14.39, "b": 4.357, "c": 6.713, "beta": 103.01}, "sites": [["Cs", "4i", 0.0966, 0, 0.2985], ["Cu", "4i", 0.2173, 0, 0.9199], ["Te", "4i", 0.3693, 0, 0.2176]], "relaxed_in": "r²SCAN+rVV10", "starting_structure": "a calculated one from the Open Quantum Materials Database"}, "values": {"sites": {"Cs": {"Vzz_1e21_V_per_m2": 3.15, "asymmetry": 0.22, "isotope": "133Cs", "quadrupole_coupling_size_MHz": 0.261, "highest_NQR_line_MHz": 0.056}, "Cu": {"Vzz_1e21_V_per_m2": 9.17, "asymmetry": 0.17, "Vzz_axis": "at 85° to its shortest bond (to Cu)", "isotope": "63Cu", "quadrupole_coupling_size_MHz": 48.8, "highest_NQR_line_MHz": 24.5}, "Te": {"Vzz_1e21_V_per_m2": -14.4, "asymmetry": 0.67}}}, "ground_state": {"method": "r²SCAN+rVV10", "program": "dft", "energy_above_hull_meV_per_atom": 0, "magnetic_order": "none"}, "notes_on_the_results": {"notes": ["By Löwdin's projections, Cu's d orbitals hold 9.84 electrons, and dxy + dx²−y² − (dxz + dyz)/2 − dz² is −0.03, with z along the axis of Vzz. These counts move charge from anions to cations, so they compare only between sites with like neighbours, and to about 0.03 electron. A positive imbalance makes Vzz more positive, but uneven p orbitals, which aren't counted, often outweigh it.", "The remaining notes are on the crystal's structure and ground state.", "Only estimates put some other structures of this formula higher, so one may still be lower. They rest partly on a stored DFT result in the DFT code's r²SCAN, shifted by a fit to the scale of the DFT code's r²SCAN+rVV10, and partly on structures that a learned potential relaxed, and DFT didn't."]}, "run_times": {"this_property": ["r²SCAN+rVV10 single point with electric field gradients (6 atoms, 200 k-points): 29 s on 4 vCPUs (Intel Xeon).", "r²SCAN+rVV10 single point (6 atoms, 200 k-points): 34 s on 4 vCPUs (Intel Xeon).", "Together these used 4.2 vCPU-minutes."]}}